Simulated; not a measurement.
{"material": "amorphous SiO₂/largely crystalline HfO₂ with an oxide layer of 50% La and 50% Lu, at 10.9×10¹⁴ cations/cm²", "family": "thinner and thicker dipole layers between amorphous silica and largely crystalline hafnia", "design": {"dopant": "La", "codopant": "Lu", "share": 50, "cations": 12}, "added_cations_1e14_per_cm2": {"La": 5.44, "Lu": 5.44}, "method": "Learned potentials made this structure. NEP89 quenched the two films, and PET-MAD relaxed them, and then, with every mass set to 25 u, melted the middle of the stack at 5000 K, held it at 3200 K for 4.5 ps, cooled it to 1400 K in 9 ps and then to 100 K, and relaxed it. r²SCAN at 500 eV (PAW, Γ point, dipole correction) then relaxed it for up to 12 steps, towards 0.12 eV/Å. Atoms tagged 0 stayed where the potentials put them, and those tagged 2 moved as one body. The undoped stacks' and crystalline oxides' values were calculated beforehand in the DFT code, with the same PAW files. A threshold shift is the vacuum step of a blank, which is the same stack with a layer of HfO₂, less this stack's. The blank's layer has as many cations as this one. What HSE06 adds to the blank is taken from a blank with eight. No cell was tested for whether bonds still join the silica to the hafnia.", "check_against_measurements": "At this dose the method failed its check. With La, Al and Y, mean shifts from the blank were 0.37 V off, where predicting no shift gives 0.29, though the three came out in the measured order. From the stack with no layer, which wasn't the check's zero, they were 0.20 V off. The measured values were interpolated or scaled from other doses, and the other elements and quantities are unchecked at this one. Measured with La alone, in other stacks: −55 mV for each 10¹⁴/cm² (Suarez-Segovia et al., IEEE Electron Device Letters), and −0.35 V from a cap of unknown dose (Sato et al., VLSI Symposium 2008). No measured shift was compared for Lu.", "limits": "There is no silicon channel, gate metal or fixed charge, and the layer was put at the interface by hand. The potentials have no explicit long-range electrostatics. PET-MAD's energies favour large dipoles more than r²SCAN's do, so it probably exaggerates differences between layers. The slab's free faces can set its gap. The melt's height is fixed by an assumed volume for each oxide, which the added thickness mostly repeats.", "note": "This is one small glass. Its step scatters from glass to glass by 0.6 to 1.2 V, depending on the layer, so only the mean of many is a prediction. A state's shares are as the DFT code divides it among the atoms, and another division would give other shares.", "zero_of_the_shifts": "The blank only adds HfO₂ to HfO₂, which should shift nothing, yet its vacuum step lies 0.41 ± 0.05 V from that of the stack with no layer, for an unknown cause. So the zero of these shifts is unsure by about that much, and those from the blank were mostly more negative than the measured ones.", "threshold_shift_of_all_cells_V": {"mean": -0.626, "standard_error": 0.07, "cells": 127, "mean_from_the_stack_with_no_layer": -0.213}, "r2SCAN": {"vacuum_step_hafnia_less_silica_eV": -1.237, "slab_gap_eV": 3.948, "highest_filled_state_shares": {"Si": 0.0, "O": 0.91, "Hf": 0.0, "La": 0.05, "Lu": 0.03}, "lowest_empty_state_shares": {"Si": 0.03, "O": 0.53, "Hf": 0.29, "La": 0.11, "Lu": 0.04}, "threshold_shift_V": -0.692, "largest_force_left_eV_per_angstrom": 0.115, "dopants": {"La": {"effective_coordination_number": 5.34, "oxygen_bond_angstrom": 2.44, "share_of_its_oxygens_on_Si": 0.5, "share_of_its_oxygens_on_Hf": 0.29}, "Lu": {"effective_coordination_number": 5.34, "oxygen_bond_angstrom": 2.203, "share_of_its_oxygens_on_Si": 0.36, "share_of_its_oxygens_on_Hf": 0.52}}, "Si_O_Si_bridges": 41, "oxygens_on_one_Si": 15, "O_O_bonds": 0}, "structure_from_the_learned_potentials": {"cell_angstrom": [10.5, 10.5, 31.0], "elements": "Si Si O O Si O O Si O Si Si Si O O O O Si Si O O O O Si O O O O O Si O Si O O O O O Si O Si O Si O O O O O O O O O Si O Si Si Si Si O Si O O O O O Si Si O O O O O O Si O Hf O Hf O O O O O O O O O Hf O Hf Hf O O O O O O Hf Hf O Hf Hf O O O O O O Hf Hf O Hf Hf Hf O O Hf O Hf O O Hf O Hf O O Hf Hf O Hf O O O O O O Hf O O O O Hf O Hf O O O La O La Lu Lu O O Lu Lu O O La O La O O O O La O La O Lu O O O O O Lu", "tags": "011000010001101000101101010110100101011010111000000101110001111011010101222121111121211212211212111121122221112122212222222212112221112211221111111111111111111111111111111111", "positions_angstrom": [[4.136, 7.156, 6.555], [10.144, 0.169, 13.12], [7.654, 1.773, 10.914], [8.192, 3.64, 8.873], [0.783, 10.255, 6.207], [3.46, 0.611, 9.239], [5.888, 6.121, 8.773], [4.604, 7.858, 12.268], [10.328, 5.417, 8.152], [1.398, 2.364, 6.7], [1.23, 7.497, 6.126], [5.838, 0.731, 14.745], [9.862, 9.692, 11.81], [1.045, 3.868, 6.276], [2.251, 2.814, 10.12], [9.166, 0.664, 9.072], [3.33, 0.616, 7.632], [4.938, 7.411, 9.17], [9.624, 9.767, 14.38], [4.761, 0.127, 7.092], [9.128, 1.509, 13.07], [5.8, 7.543, 13.397], [5.347, 4.935, 7.751], [4.548, 9.437, 12.254], [4.253, 4.158, 8.661], [2.504, 8.712, 16.339], [7.31, 9.97, 7.308], [1.042, 6.19, 10.164], [0.388, 9.206, 10.618], [4.71, 5.647, 6.436], [8.726, 2.209, 9.769], [0.608, 2.029, 8.081], [0.932, 1.259, 5.571], [4.556, 3.207, 11.247], [3.703, 7.352, 8.114], [4.209, 3.73, 13.873], [5.804, 9.42, 7.376], [3.059, 5.291, 10.967], [6.542, 6.082, 13.799], [8.168, 1.87, 6.926], [0.953, 1.879, 9.666], [9.794, 10.191, 6.803], [1.174, 0.672, 13.084], [6.874, 0.334, 13.356], [3.238, 7.112, 12.77], [0.265, 6.257, 5.683], [1.03, 7.616, 7.755], [5.348, 8.243, 6.308], [2.071, 10.156, 7.225], [5.714, 8.797, 8.88], [7.937, 3.423, 7.3], [10.172, 2.572, 10.413], [8.584, 0.428, 7.55], [3.508, 3.964, 10.161], [5.268, 3.724, 12.67], [1.951, 6.551, 11.519], [6.418, 3.913, 7.123], [10.377, 4.962, 6.589], [2.784, 7.264, 5.698], [4.758, 7.333, 10.752], [1.032, 0.265, 10.163], [5.999, 5.177, 12.564], [6.597, 2.801, 12.963], [0.256, 6.779, 8.92], [1.405, 1.974, 17.35], [1.722, 8.406, 11.176], [2.973, 2.084, 7.002], [10.061, 8.182, 9.631], [0.846, 8.879, 5.356], [3.004, 5.554, 16.309], [8.918, 4.305, 6.345], [7.58, 1.599, 12.543], [3.522, 0.317, 25.58], [10.141, 7.315, 24.117], [6.008, 2.066, 23.817], [8.488, 5.605, 21.474], [6.005, 5.564, 23.824], [4.593, 7.308, 21.938], [4.887, 2.123, 20.027], [7.384, 3.665, 21.288], [7.114, 5.733, 19.882], [6.075, 7.553, 18.089], [0.756, 9.063, 23.824], [0.112, 7.062, 18.045], [0.754, 5.566, 23.83], [0.553, 7.228, 20.071], [1.799, 5.485, 19.824], [2.228, 2.066, 25.209], [5.69, 0.236, 20.209], [8.77, 3.814, 25.585], [8.731, 2.07, 23.621], [4.449, 9.034, 20.006], [9.829, 0.298, 21.984], [3.484, 2.072, 23.625], [4.653, 0.294, 21.949], [10.141, 3.815, 24.114], [3.31, 2.11, 21.516], [0.966, 6.129, 12.727], [0.702, 3.769, 20.268], [8.659, 2.087, 21.558], [6.006, 9.064, 23.821], [9.83, 9.006, 19.941], [9.888, 3.838, 21.98], [3.482, 9.063, 23.628], [3.519, 3.815, 25.583], [8.728, 5.564, 23.628], [2.227, 5.564, 25.213], [3.108, 8.966, 21.549], [5.298, 0.026, 18.134], [8.507, 9.124, 21.411], [2.227, 9.064, 25.212], [6.876, 9.382, 17.511], [8.77, 0.318, 25.575], [8.768, 7.315, 25.587], [7.476, 9.063, 25.209], [9.836, 7.262, 21.87], [10.144, 0.315, 24.108], [6.329, 3.814, 25.634], [3.479, 5.564, 23.627], [7.478, 2.066, 25.205], [3.519, 7.314, 25.582], [4.894, 0.316, 24.11], [6.331, 0.317, 25.635], [1.079, 3.813, 25.641], [3.194, 5.563, 21.478], [7.476, 5.564, 25.212], [9.745, 5.436, 19.935], [5.829, 4.009, 20.037], [1.081, 0.316, 25.635], [1.078, 7.317, 25.644], [6.328, 7.316, 25.637], [4.574, 5.619, 19.932], [2.174, 0.25, 21.686], [7.363, 0.559, 21.31], [4.89, 3.815, 24.109], [8.73, 9.061, 23.626], [4.633, 3.872, 21.911], [8.469, 0.112, 17.522], [0.756, 2.067, 23.821], [4.891, 7.313, 24.111], [9.775, 2.124, 19.928], [5.856, 7.362, 20.195], [7.329, 7.423, 21.652], [2.099, 3.854, 21.811], [6.187, 9.793, 15.53], [7.877, 6.008, 17.566], [6.204, 5.561, 15.281], [3.276, 0.454, 11.439], [0.91, 5.238, 16.962], [2.554, 7.08, 14.976], [9.226, 4.678, 16.337], [7.065, 9.159, 19.773], [7.716, 8.76, 14.329], [3.263, 9.59, 18.067], [6.548, 1.921, 15.622], [0.942, 4.187, 14.917], [4.776, 3.933, 16.293], [2.838, 2.401, 16.698], [2.143, 2.411, 14.41], [1.97, 2.165, 20.037], [1.922, 8.868, 19.675], [0.752, 3.321, 18.069], [0.346, 1.592, 16.146], [0.005, 9.033, 16.716], [6.448, 3.841, 18.071], [8.596, 2.297, 16.82], [8.172, 8.146, 16.322], [10.079, 5.581, 14.162], [0.51, 6.957, 15.405], [8.097, 6.58, 13.738], [1.551, 0.49, 18.083], [4.345, 1.015, 14.275], [2.013, 7.263, 21.672], [0.683, 0.321, 20.174]]}, "structure_after_r2SCAN": {"cell_angstrom": [10.5, 10.5, 31.0], "elements": "Si Si O O Si O O Si O Si Si Si O O O O Si Si O O O O Si O O O O O Si O Si O O O O O Si O Si O Si O O O O O O O O O Si O Si Si Si Si O Si O O O O O Si Si O O O O O O Si O Hf O Hf O O O O O O O O O Hf O Hf Hf O O O O O O Hf Hf O Hf Hf O O O O O O Hf Hf O Hf Hf Hf O O Hf O Hf O O Hf O Hf O O Hf Hf O Hf O O O O O O Hf O O O O Hf O Hf O O O La O La Lu Lu O O Lu Lu O O La O La O O O O La O La O Lu O O O O O Lu", "tags": "011000010001101000101101010110100101011010111000000101110001111011010101222121111121211212211212111121122221112122212222222212112221112211221111111111111111111111111111111111", "positions_angstrom": [[4.136, 7.156, 6.555], [10.042, 0.21, 12.972], [7.569, 1.803, 10.787], [8.192, 3.64, 8.873], [0.783, 10.255, 6.207], [3.46, 0.611, 9.239], [5.888, 6.121, 8.773], [4.576, 7.872, 12.179], [10.328, 5.417, 8.152], [1.398, 2.364, 6.7], [1.23, 7.497, 6.126], [5.615, 0.796, 14.432], [9.769, 9.725, 11.672], [1.045, 3.868, 6.276], [2.224, 2.811, 10.123], [9.166, 0.664, 9.072], [3.33, 0.616, 7.632], [4.938, 7.411, 9.17], [9.452, 9.8, 14.182], [4.761, 0.127, 7.092], [9.062, 1.57, 12.913], [5.665, 7.54, 13.371], [5.347, 4.935, 7.751], [4.684, 9.429, 12.033], [4.253, 4.158, 8.661], [2.22, 8.811, 16.0], [7.31, 9.97, 7.308], [1.073, 6.173, 10.123], [0.35, 9.22, 10.549], [4.71, 5.647, 6.436], [8.723, 2.217, 9.732], [0.608, 2.029, 8.081], [0.932, 1.259, 5.571], [4.554, 3.177, 11.167], [3.703, 7.352, 8.114], [4.143, 3.802, 13.732], [5.804, 9.42, 7.376], [3.032, 5.247, 10.994], [6.448, 6.094, 13.656], [8.168, 1.87, 6.926], [0.94, 1.864, 9.662], [9.794, 10.191, 6.803], [1.078, 0.678, 12.946], [6.764, 0.421, 13.143], [3.182, 7.185, 12.647], [0.265, 6.257, 5.683], [1.03, 7.616, 7.755], [5.348, 8.243, 6.308], [2.071, 10.156, 7.225], [5.714, 8.797, 8.88], [7.937, 3.423, 7.3], [10.159, 2.567, 10.411], [8.584, 0.428, 7.55], [3.486, 3.951, 10.14], [5.235, 3.761, 12.557], [1.944, 6.578, 11.472], [6.418, 3.913, 7.123], [10.377, 4.962, 6.589], [2.784, 7.264, 5.698], [4.749, 7.232, 10.723], [1.012, 0.252, 10.097], [5.908, 5.233, 12.395], [6.616, 2.925, 12.861], [0.256, 6.779, 8.92], [1.109, 2.049, 16.906], [1.675, 8.424, 11.117], [2.973, 2.084, 7.002], [10.022, 8.146, 9.601], [0.846, 8.879, 5.356], [2.796, 5.668, 16.114], [8.918, 4.305, 6.345], [7.519, 1.677, 12.407], [3.182, 0.405, 25.142], [9.802, 7.403, 23.678], [5.668, 2.154, 23.378], [8.158, 5.696, 21.061], [5.665, 5.653, 23.385], [4.261, 7.385, 21.498], [4.544, 2.223, 19.609], [7.063, 3.764, 20.933], [6.78, 5.816, 19.51], [5.779, 7.637, 17.7], [0.416, 9.151, 23.386], [-0.268, 7.152, 17.718], [0.414, 5.654, 23.391], [0.215, 7.334, 19.691], [1.461, 5.563, 19.322], [1.889, 2.154, 24.77], [5.355, 0.337, 19.786], [8.43, 3.902, 25.147], [8.391, 2.159, 23.182], [4.121, 9.125, 19.581], [9.494, 0.404, 21.55], [3.144, 2.16, 23.186], [4.321, 0.378, 21.52], [9.801, 3.903, 23.675], [2.987, 2.194, 21.089], [0.96, 6.202, 12.693], [0.375, 3.847, 19.847], [8.336, 2.182, 21.125], [5.666, 9.152, 23.383], [9.491, 9.097, 19.528], [9.578, 3.903, 21.551], [3.142, 9.151, 23.189], [3.18, 3.903, 25.144], [8.388, 5.652, 23.19], [1.888, 5.652, 24.775], [2.781, 9.048, 21.118], [4.996, 0.137, 17.733], [8.16, 9.234, 20.982], [1.887, 9.152, 24.773], [6.584, 9.465, 17.143], [8.43, 0.406, 25.137], [8.429, 7.403, 25.148], [7.137, 9.152, 24.771], [9.509, 7.347, 21.451], [9.805, 0.404, 23.67], [5.989, 3.902, 25.196], [3.139, 5.652, 23.188], [7.138, 2.154, 24.767], [3.179, 7.402, 25.143], [4.554, 0.404, 23.672], [5.991, 0.405, 25.196], [0.739, 3.902, 25.202], [2.878, 5.647, 21.024], [7.136, 5.652, 24.773], [9.409, 5.495, 19.523], [5.537, 4.091, 19.675], [0.742, 0.404, 25.196], [0.739, 7.405, 25.206], [5.988, 7.404, 25.199], [4.254, 5.679, 19.479], [1.847, 0.322, 21.273], [7.032, 0.681, 20.856], [4.551, 3.903, 23.671], [8.391, 9.149, 23.188], [4.306, 3.968, 21.492], [8.171, 0.191, 17.194], [0.417, 2.155, 23.383], [4.551, 7.401, 23.672], [9.415, 2.221, 19.46], [5.531, 7.45, 19.764], [7.007, 7.53, 21.229], [1.776, 3.964, 21.366], [5.897, 9.844, 15.185], [7.693, 6.113, 17.224], [6.14, 5.522, 15.115], [3.253, 0.427, 11.456], [0.731, 5.369, 16.798], [2.283, 7.127, 14.713], [9.026, 4.759, 16.019], [6.729, 9.256, 19.378], [7.518, 8.835, 14.03], [2.964, 9.73, 17.669], [6.213, 1.968, 15.383], [0.817, 4.309, 14.752], [4.539, 4.002, 16.107], [2.58, 2.414, 16.3], [1.931, 2.636, 14.019], [1.629, 2.23, 19.655], [1.577, 8.966, 19.259], [0.494, 3.372, 17.688], [0.036, 1.707, 15.729], [-0.284, 9.145, 16.429], [6.275, 3.827, 17.778], [8.311, 2.42, 16.603], [7.898, 8.236, 16.013], [9.881, 5.622, 13.983], [0.252, 7.031, 15.199], [7.967, 6.646, 13.512], [1.218, 0.584, 17.678], [4.181, 1.063, 13.77], [1.691, 7.328, 21.238], [0.357, 0.402, 19.764]]}, "run_times": ["melt and quench of 2 cells with the learned potential PET-MAD, 64 runs (174 atoms): 2,757 to 5,370 s each on 4 vCPUs (AMD EPYC, Intel Xeon).", "r²SCAN relaxation, 128 runs (174 atoms): 119 to 1,285 s each on 16 vCPUs (AMD EPYC, Intel Xeon).", "HSE06 single point, 3 runs (174 atoms): 583 to 1,109 s each on 16 vCPUs (AMD EPYC, Intel Xeon)."]}